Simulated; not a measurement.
{"series": "Fe on Si's site in different crystals, at a charge of +2, as a scatterer of heat", "what_changes": "the host, in order of its own conductivity", "about": "These values are gathered from the members' own records, and the series may have further members that aren't given here. A pair of members is compared in the methods that have both. The methods disagree on it if two put it in opposite orders, each by more than any stated margin, and it's otherwise too close to tell if one is within that margin. Signs are counted likewise. A percentage is null where the mean size is within the margin. Agreement between methods doesn't show that they're right.", "quantities": [{"quantity": "the thermal resistivity that 1e20 defects per cm³ add at 300 K, in m K/kW", "methods_and_checks": ["Each value is from VASP's force constants in that method, our T-matrix for one defect, and phono3py's Boltzmann equation, with our own sum over the three lowest branches. HSE06 and PBEsol take part of their force constants from r²SCAN, so the three aren't independent. Scattering by free carriers is left out, and for dopants that give them the measured added resistivity is typically four times r²SCAN's. For other impurities r²SCAN's is typically off by a factor of 1.6, either way. Both missed our pass mark of 1.5. Defects nearly always lower the conductivity, so the tally of signs says little here."], "members": [{"member": "4H-SiC", "note": "It's at 2b (0.3333, 0.6667, 0.25).", "r²SCAN": 2.2, "HSE06": 2.47, "PBEsol": 2.32}, {"member": "3C-SiC", "r²SCAN": 2.06, "HSE06": 2.33, "PBEsol": 2.24}], "agreement": {"all methods": {"on_each_member's_sign": {"agree": 2, "disagree": 0}, "on_each_pair's_order": {"agree": 1, "disagree": 0}}, "HSE06 against r²SCAN": {"on_each_member's_sign": {"agree": 2, "disagree": 0}, "on_each_pair's_order": {"agree": 1, "disagree": 0}, "mean_difference": 0.27, "mean_absolute_difference_as_percent_of_the_mean_size": 12.7, "mean_absolute_difference_in_changes_between_members_as_percent_of_their_mean_size": 0.0}, "PBEsol against r²SCAN": {"on_each_member's_sign": {"agree": 2, "disagree": 0}, "on_each_pair's_order": {"agree": 1, "disagree": 0}, "mean_difference": 0.15, "mean_absolute_difference_as_percent_of_the_mean_size": 7.0, "mean_absolute_difference_in_changes_between_members_as_percent_of_their_mean_size": 42.9}}}, {"quantity": "the fall in the conductivity, as a mean over directions, at 300 K with 1e20 defects per cm³, in per cent", "methods_and_checks": ["Each value is from VASP's force constants in that method, our T-matrix for one defect, and phono3py's Boltzmann equation, with our own sum over the three lowest branches. HSE06 and PBEsol take part of their force constants from r²SCAN, so the three aren't independent. Scattering by free carriers is left out, and for dopants that give them the measured added resistivity is typically four times r²SCAN's. For other impurities r²SCAN's is typically off by a factor of 1.6, either way. Both missed our pass mark of 1.5. Defects nearly always lower the conductivity, so the tally of signs says little here."], "members": [{"member": "4H-SiC", "note": "It's at 2b (0.3333, 0.6667, 0.25).", "r²SCAN": 47.6, "HSE06": 52.8, "PBEsol": 49.0}, {"member": "3C-SiC", "r²SCAN": 49.5, "HSE06": 54.6, "PBEsol": 50.9}], "agreement": {"margin": 1.0, "all methods": {"on_each_member's_sign": {"agree": 2, "disagree": 0}, "on_each_pair's_order": {"agree": 1, "disagree": 0}}, "HSE06 against r²SCAN": {"on_each_member's_sign": {"agree": 2, "disagree": 0}, "on_each_pair's_order": {"agree": 1, "disagree": 0}, "mean_difference": 5.15, "mean_absolute_difference_as_percent_of_the_mean_size": 10.6, "mean_absolute_difference_in_changes_between_members_as_percent_of_their_mean_size": 5.3}, "PBEsol against r²SCAN": {"on_each_member's_sign": {"agree": 2, "disagree": 0}, "on_each_pair's_order": {"agree": 1, "disagree": 0}, "mean_difference": 1.4, "mean_absolute_difference_as_percent_of_the_mean_size": 2.9, "mean_absolute_difference_in_changes_between_members_as_percent_of_their_mean_size": 0.0}}}, {"quantity": "the guest's mean stiffness against being moved alone, as a change in per cent from that of the atom that it replaces", "methods_and_checks": ["Each value is from VASP's force constants in that method, our T-matrix for one defect, and phono3py's Boltzmann equation, with our own sum over the three lowest branches. HSE06 and PBEsol take part of their force constants from r²SCAN, so the three aren't independent. Scattering by free carriers is left out, and for dopants that give them the measured added resistivity is typically four times r²SCAN's. For other impurities r²SCAN's is typically off by a factor of 1.6, either way. Both missed our pass mark of 1.5."], "members": [{"member": "4H-SiC", "note": "It's at 2b (0.3333, 0.6667, 0.25).", "r²SCAN": -17.0, "HSE06": -30.0, "PBEsol": -8.0}, {"member": "3C-SiC", "r²SCAN": -17.0, "HSE06": -30.0, "PBEsol": -8.0}], "agreement": {"margin": 2.0, "all methods": {"on_each_member's_sign": {"agree": 2, "disagree": 0}, "on_each_pair's_order": {"agree": 0, "disagree": 0, "too_close_to_tell": 1}}, "HSE06 against r²SCAN": {"on_each_member's_sign": {"agree": 2, "disagree": 0}, "on_each_pair's_order": {"agree": 0, "disagree": 0, "too_close_to_tell": 1}, "mean_difference": -13.0, "mean_absolute_difference_as_percent_of_the_mean_size": 76.5, "mean_absolute_difference_in_changes_between_members_as_percent_of_their_mean_size": null}, "PBEsol against r²SCAN": {"on_each_member's_sign": {"agree": 2, "disagree": 0}, "on_each_pair's_order": {"agree": 0, "disagree": 0, "too_close_to_tell": 1}, "mean_difference": 9.0, "mean_absolute_difference_as_percent_of_the_mean_size": 52.9, "mean_absolute_difference_in_changes_between_members_as_percent_of_their_mean_size": null}}}]}